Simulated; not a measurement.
{"formula": "Zn2SnO4", "space_group": "P4_122", "property": "a dopant's or impurity's charge states, levels and formation energy", "of": {"defect": "Cl on O's site", "site": ["O", "8d", 0.0103, 0.2554, 0.7561]}, "series": ["Guests on O's site in Zn2SnO4 (P4_122)", "Cl on O's site in different crystals"], "results": {"r²SCAN": {"method": {"name": "r²SCAN supercell at one k-point, searched from several starting structures in PBEsol, corrected for its size, and set against HSE06's band edges, with the energies of the states that are stable or nearly so from a larger supercell of 280 atoms", "program": "VASP 6.6.1 for the supercells and the alignment of the band edges, and our DFT code for the host's permittivities, gap in HSE06 and competing phases, with our own scripts for the search, the relaxations and the size correction", "known_error": "As it's run here, 16 levels of single donors were 0.12 eV from measured ones on average, or 39% of their mean depth. It gave no value for 4 more, which may be the harder ones. The tests of the method as it's run here weren't blind: the calculation, and our rules for which values count, were refined after results on those cases had been seen, though nothing was fitted to them. With earlier builds and no larger supercell, a blind test missed our pass mark on 20 donors, whose depths were 0.15 eV from measured ones on average (75% of the mean depth). Formation energies were checked only for 8 interstitial 3d metals in Si, and were 0.43 eV (16%) from measured ones on average, and mostly too low.", "formation_energies": "They are VASP's, all lowered by 0.20 eV, which is our DFT code's difference from it on single points at a charge of +1, each with its own elements. That is because VASP's PAW files here are lighter."}, "values": {"host_band_gap_in_HSE06_eV": 3.27, "stable_charges": [1, 0], "further_charges_may_be_stable": true, "transition_levels": [{"charges": "+1/0", "rests_on": "a hydrogen-like model with r²SCAN's band mass", "above_valence_band_eV": 3.24, "below_conduction_band_eV": 0.03, "kind": "shallow donor"}], "formation_energy_with_fermi_level_at_valence_band_top_eV": {"+1": -1.65, "0": 1.6}, "formation_energy_with_fermi_level_in_mid_gap_eV": -0.01, "growth_for_these_energies": {"favours_the_defect": "most", "chemical_potentials_from_elements_at_0_K_eV": {"Cl": -1.83, "O": -2.81}, "in_equilibrium_with": ["the phases into which the crystal would decompose, in its place", "elemental Sn", "solid ZnCl₂ from the Materials Project", "solid ZnO from the Materials Project", "solid SnO₂ from the Materials Project"]}}, "bader_charges": {"method": "Bader's partition of r²SCAN's density in our DFT code, on VASP's structures and spins, in units of e. They are usually much smaller than formal charges.", "by_the_cell's_charge": {"+1": {"guest": -0.63, "atom_that_it_replaces": -1.3, "nearest_neighbours": [{"element": "Zn", "count": 3, "mean_charge": 1.33, "in_the_perfect_crystal": 1.35}, {"element": "Sn", "count": 1, "mean_charge": 2.49, "in_the_perfect_crystal": 2.53}]}}}, "second_code": {"method": "Our DFT code repeated the stable states in r²SCAN as single points on VASP's structures and spins, with its own PAW files and its own energies of the elements. It then searched each for a lower electronic state, with the spin free and the atoms held. The structures, the band edges, any change in a larger supercell and any hydrogen-like estimate are taken from the first calculation, so those aren't checked.", "formation_energy_from_the_elements_in_mid_gap": {"dft_eV": 0.96, "difference_as_percent": -17.1}, "search_by_charge": {"+1": "It found no state more than 0.05 eV lower."}}}, "HSE06": {"method": {"name": "HSE06 supercell at one k-point, with the atoms relaxed from where r²SCAN left them after a search in PBEsol, and corrected for its size, with r²SCAN's changes of energy in a larger supercell of 280 atoms", "program": "Our DFT code, after the semilocal runs in VASP 6.6.1, with our own scripts for the search, the relaxations and the size correction", "known_error": "As it's run here, 19 levels of single donors were 0.10 eV from measured ones on average, or 32% of their mean depth. It gave no value for 1 more, which may be the harder ones. The tests of the method as it's run here weren't blind: the calculation, and our rules for which values count, were refined after results on those cases had been seen, though nothing was fitted to them. With an earlier build of VASP, no larger supercell and the atoms held, a blind test missed our pass mark on 20 donors, whose depths were 0.13 eV from measured ones on average (59% of the mean depth)."}, "values": {"host_band_gap_eV": 3.31, "stable_charges": [1, 0], "further_charges_may_be_stable": true, "transition_levels": [{"charges": "+1/0", "rests_on": "a hydrogen-like model with r²SCAN's band mass", "above_valence_band_eV": 3.28, "below_conduction_band_eV": 0.03, "kind": "shallow donor"}]}}, "DD-RSH-CAM": {"method": {"name": "DD-RSH-CAM supercell at one k-point, with the atoms relaxed from where r²SCAN left them after a search in PBEsol, and corrected for its size, with r²SCAN's changes of energy in a larger supercell of 280 atoms", "program": "Our DFT code, after the semilocal runs in VASP 6.6.1, with our own scripts for the search, the relaxations and the size correction", "known_error": "As it's run here, 20 levels of single donors were 0.15 eV from measured ones on average, or 50% of their mean depth, and mostly too deep. The tests of the method as it's run here weren't blind: the calculation, and our rules for which values count, were refined after results on those cases had been seen, though nothing was fitted to them. With an earlier build of VASP, no larger supercell and the atoms held, a blind test missed our pass mark on 17 donors, whose depths were 0.19 eV from measured ones on average (79% of the mean depth)."}, "values": {"host_band_gap_eV": 4.78, "stable_charges": [1, 0], "further_charges_may_be_stable": true, "transition_levels": [{"charges": "+1/0", "rests_on": "a hydrogen-like model with r²SCAN's band mass", "above_valence_band_eV": 4.75, "below_conduction_band_eV": 0.03, "kind": "shallow donor"}]}}}, "formation_energy_from_the_elements_in_mid_gap": {"about": "The guest comes from its element at 0 K, and any atom that it replaces returns to its own, so no compound limits their chemical potentials. The Fermi level is in the middle of HSE06's gap, and each method has its own lowest charge there. The elements have r²SCAN's structures and magnetic orders in each method, but for weak moments and moves worth under 0.05 eV, and any change that r²SCAN found in a larger supercell is added in each. Unless it's noted otherwise, the r²SCAN and rev-vdW-DF2 values are VASP's, shifted by our DFT code's difference from it on single points in r²SCAN. The HSE06 value comes from the same code and supercells as its levels, with no dispersion forces. The rev-vdW-DF2 value comes from single points in VASP on r²SCAN's structures and spins, at each charge within 0.5 eV of the lowest in r²SCAN. HSE06's and rev-vdW-DF2's formation energies haven't been checked against measurements.", "r²SCAN": {"program": "VASP, shifted towards our DFT code", "charge": 1, "energy_eV": 0.96}, "HSE06": {"program": "our DFT code", "charge": 1, "energy_eV": 1.02, "by_charge_with_fermi_level_at_valence_band_top_eV": {"+1": -0.64}}, "rev-vdW-DF2": {"program": "VASP, shifted towards our DFT code", "charge": 1, "energy_eV": 1.06}, "agreement": {"on_the_sign": "they agree", "spread_eV": 0.1, "spread_as_percent_of_the_mean_size": 10}}, "explaining_quantities": {"about": "These are for the first supercell, and the charges that came out stable, except those whose energy is only an estimate. Each functional relaxes from the last one's structure, and stops once it's predicted to gain under 8 meV more (16 in r²SCAN, after its first step), so distances may be a few hundredths of an Å off its own minimum, or still the last one's. One k-point can split bonds that should be equal, by as much as 6% for a soft centre in a narrow gap, and so a splitting of that size doesn't show a real distortion. A guest's move off its site may be false too. Orbitals are Kohn–Sham ones at the supercell's one k-point, which misses the band edges, and count from that functional's own valence-band top with no correction for the cell's charge, so they aren't transition levels. The nearest atoms needn't all be bonded.", "host_band_edges_on_r²SCAN's_structure_with_the_mean_potentials_aligned": {"r²SCAN": {"valence_band_top_eV": 0.0, "conduction_band_bottom_eV": 2.01}, "HSE06": {"valence_band_top_eV": -0.96, "conduction_band_bottom_eV": 2.31}}, "host_static_permittivity_in_r²SCAN_principal_values": [10.9, 10.9, 10.9], "r²SCAN": {"moments_and_shares": "within VASP's atomic spheres", "nearest_atoms_of_the_replaced_atom_Å": {"Zn": [1.97, 2.05, 2.11], "Sn": [2.03]}, "by_charge": {"+1": {"nearest_atoms_Å": {"Zn": [2.36, 2.4, 2.47], "Sn": [2.47]}, "guest_off_its_site_Å": 0.33, "largest_move_of_a_host_atom_Å": 0.7, "the_cell's_moment_μB": 0, "highest_filled_orbital": {"eV": -0.06, "percent_on_the_guest": 0}, "lowest_empty_orbital": {"eV": 2.71, "percent_on_the_guest": 1}}}}, "HSE06": {"moments_and_shares": "Hirshfeld's and Voronoi's, in our DFT code", "nearest_atoms_of_the_replaced_atom_Å": {"Zn": [1.98, 2.05, 2.11], "Sn": [2.03]}, "by_charge": {"+1": {"nearest_atoms_Å": {"Zn": [2.36, 2.4, 2.47], "Sn": [2.47]}, "guest_off_its_site_Å": 0.32, "largest_move_of_a_host_atom_Å": 0.69, "the_cell's_moment_μB": 0, "highest_filled_orbital": {"eV": -0.05, "percent_on_the_guest": 0}, "lowest_empty_orbital": {"eV": 4.01, "percent_on_the_guest": 1}}}}, "DD-RSH-CAM": {"moments_and_shares": "Hirshfeld's and Voronoi's, in our DFT code", "nearest_atoms_of_the_replaced_atom_Å": {"Zn": [1.99, 2.05, 2.12], "Sn": [2.02]}, "by_charge": {"+1": {"nearest_atoms_Å": {"Zn": [2.37, 2.41, 2.47], "Sn": [2.47]}, "guest_off_its_site_Å": 0.33, "largest_move_of_a_host_atom_Å": 0.69, "the_cell's_moment_μB": 0, "highest_filled_orbital": {"eV": -0.05, "percent_on_the_guest": 0}, "lowest_empty_orbital": {"eV": 5.5, "percent_on_the_guest": 1}}}}}, "structure": {"host": {"relaxed_in": "r²SCAN", "relaxed_by": "our DFT code", "cell": {"a": 6.133, "c": 8.615}, "sites": [["Zn", "4a", 0, 0.225, 0], ["Zn", "4c", 0.2538, 0.2538, 0.375], ["Sn", "4b", 0.5, 0.2339, 0], ["O", "8d", 0.0103, 0.2554, 0.7561], ["O", "8d", 0.2574, 0.4776, 0.9901]], "starting_structure": "a calculated one from the Alexandria database"}, "defect_in_r²SCAN": {"supercell_vectors_Å": [[6.133, 6.133, -8.615], [6.133, -6.133, -8.615], [-6.133, 6.133, -8.615]], "the_16_nearest_atoms_from_the_guest_by_charge_Å": {"+1": [["Zn", -1.92, 0.08, -1.37], ["Zn", 1.79, -1.59, 0.15], ["Sn", 1.79, 1.7, 0.14], ["Zn", 0.27, -0.13, 2.46], ["O", -1.34, -1.41, 2.33], ["O", -1.41, -1.57, -2.19], ["O", 0.3, -3.04, 0.05], ["O", -1.34, 1.44, 2.35], ["O", 1.8, -1.54, -1.98], ["O", -3.09, 0.09, 0.18], ["O", 0.31, 3.09, 0.06], ["O", 3.13, 0.11, 0.2], ["O", -1.41, 1.75, -2.18], ["O", 1.77, 1.43, 2.17], ["O", 1.8, -1.41, 2.2], ["O", 1.82, 1.75, -1.93]]}}}, "notes": {"on all the methods": ["Charges from +1 to −1 were calculated, in a supercell of 112 atoms whose images lie 12.2 Å apart. There, at one mean-value k-point, away from Γ, VASP relaxed 32 defect structures with PBEsol, and then, with r²SCAN, the best at each charge that the defect held. A relaxation stops, often at its first step in the second functional, once it is predicted to gain under 4 meV more in the first or 8 meV in the second (16 after its first step), and that gain is counted. One that runs out of steps may have up to 50 meV left. The size correction (after Kumagai and Oba) uses a static permittivity of 10.9. Of the structures in PBEsol, 4 began from random distortions on the reported site, at a charge of +1. Where PBEsol left other forms near the best there, the lowest few were relaxed in r²SCAN too. That stage found no clearly lower state that is counted. Each of two sites of O had its own search through the charges. The numbers here are for the site O1, on which the defect costs least in r²SCAN, to within 0.05 eV, at a charge of +1.", "At a charge of −1 the extra electrons spread widely from each of the search's usual starting structures that settled in PBEsol, whose conduction band lies too low. So four distorted starting structures were relaxed again at a k-point where that band lies 0.85 eV higher. None gave a settled structure with those electrons localised in the gap. A DX centre isn't ruled out.", "The levels on the other site are only for information, and are from r²SCAN's energies in the first supercell, counted from HSE06's valence-band top. On O2 it costs 0.47 eV more in mid-gap, and has (+1/0) shallow, about 0.028 eV from the conduction-band bottom by a hydrogen-like model.", "Only the nearest neighbours are listed, so longer bonds may be left out.", "An element's sites are numbered in the order in which the structure lists them.", "Every value leaves out spin–orbit coupling, which in r²SCAN hardly changes the host's gap.", "The host was relaxed with its symmetry kept. On a coarser k-mesh that both codes took, VASP's gap with the supercell's PAW files differs from our DFT code's in HSE06 by −0.052 eV (−1.6%), and in DD-RSH-CAM by −0.070 eV (−1.5%). The conduction-band bottom is set by our DFT code's gap, so depths below it from VASP's cells would change by as much against VASP's own.", "DD-RSH-CAM's share of exact exchange comes from the electronic permittivity in r²SCAN, and wasn't made self-consistent. Fitted to the screening in the random-phase approximation on r²SCAN's bands, its inverse range is 1.46 Å⁻¹.", "The search can still miss a lower structure. In 91 settled defects of a random sample, twelve further random starting structures at each charge that they held lowered the least energy at some Fermi level by over 0.1 eV in 11, in r²SCAN's first supercell. The median of those falls was 0.4 eV (17% of the gap), and the largest 1.9 eV. Counting unstable charges too, 27 of 424 states fell by over 0.1 eV. This record's values include no such further random structures.", "To scale any error here, 0.1 eV is 3.1% of this crystal's gap in HSE06. The tests and other runs of ours that the methods' notes cite mostly used earlier builds of the programs."], "on r²SCAN": ["Aligned by the mean electrostatic potential, HSE06's valence-band top lies 0.96 eV below r²SCAN's, and its conduction-band bottom 0.30 eV above r²SCAN's, whose gap is 2.01 eV with the supercell's settings. Unless it is said below, a deep level stays put while those edges move, so its depth changes by that edge's shift.", "With r²SCAN, VASP also relaxed the states that are stable or nearly so in a larger supercell, of 280 atoms whose images lie 16.2 Å apart, and corrected them likewise. That changed their energies by −0.02 eV at +1. The results include those changes, while the structures are the first cell's. Any other charge takes the change of the nearest one that was repeated. Counting from the valence-band top, the first cell alone gave (+1/0) shallow, about 0.028 eV from the conduction-band bottom by a hydrogen-like model.", "The level (+1/0) is shallow: no deeper state of its electron was found by a search that began in PBEsol, and a hydrogen-like model with a calculated band mass of 0.25 free-electron masses binds it by roughly 0.028 eV.", "At a charge of +1, it has 3 Zn at 2.36 to 2.47 Å and 1 Sn at 2.47 Å, where O had 3 Zn at 1.97 to 2.11 Å and 1 Sn at 2.03 Å, and lies 0.3 Å off the site.", "These energies put the crystal 7 meV per atom above its competing phases of other formulas, which is within the functional's error, so it is taken as level with them, which narrows the chemical potentials' range or fixes them.", "Cl₂ and O₂ are taken as no richer than at 1000 K and 1 bar, and all else is at 0 K. With the Fermi level less than 1.65 eV above the valence-band top its energy is below zero, so it would form until it had pushed the Fermi level back.", "The supercell's shape and volume were held, and the strain around this Cl reaches its images, so the formation energies may be too high or too low.", "HSE06 often makes so wide a gap too narrow, by a few tenths of an eV or, in the widest, by over 2 eV, so levels may lie further from one edge or both than is given, and one just inside the true gap may be missed. The edges' error also passes into the formation energies of charged states, and of those with a shallow or localised carrier.", "The chemical potentials rest on energies at 0 K in r²SCAN, by our DFT code, of the elements, the host and any competing phases, each relaxed within its symmetry and searched for lower magnetic states in small cells. Those phases were picked from lists of known and predicted crystals by earlier calculations and learned potentials' estimates, so one may have been missed. Unmeasured cells that seem to be only the host with a little of the guest weren't counted."], "on HSE06": ["Our DFT code then relaxed the perfect cell and two of the defect's structures in HSE06, on the same lattice. The perfect cell's atoms moved by up to 0.02 Å, which gained 0.13 eV, and the defect's structures were given the same moves beforehand. The valence-band top and the gap of 3.31 eV are HSE06's by our DFT code for the crystal's own cell, whose atoms were relaxed likewise, but on a k-mesh and with its symmetry kept. That widened the gap by 0.04 eV.", "At each structure's end our DFT code searched for a lower electronic state, with the net spin free. The atoms were held in that search, so it can miss a state that is lower only once they have moved. For the states that count it found none more than 0.03 eV lower.", "With r²SCAN, VASP also relaxed the states that are stable or nearly so in a larger supercell, of 280 atoms whose images lie 16.2 Å apart, and corrected them likewise. That changed their energies by −0.02 eV at +1. HSE06 wasn't run in that cell, and its energies at those charges are given the same changes. Any other charge takes the change of the nearest one that was repeated.", "As the Fermi level rises through the gap, the defect's charge goes from +1 to 0. (+1/0) is shallow: no deeper state of its electron was found, and a hydrogen-like model with a calculated band mass of 0.25 free-electron masses binds it by roughly 0.028 eV. No negative state was found to be stable in the gap.", "Counting from the valence-band top, the study from r²SCAN's energies, in HSE06's gap of 3.27 eV on r²SCAN's structure, has (+1/0) shallow, about 0.028 eV from the conduction-band bottom by a hydrogen-like model.", "At a charge of +1, it has 3 Zn at 2.36 to 2.47 Å and 1 Sn at 2.47 Å, where O had 3 Zn at 1.98 to 2.12 Å and 1 Sn at 2.03 Å, and lies 0.3 Å off the site.", "In HSE06 some of the charge is in a band at a charge of 0, so that state is left out.", "The defect's own relaxation in HSE06 gained 0.02 eV at +1.", "These further numbers aren't settled. A state at a charge of 0 isn't counted, since some of the charge is in a band. If it is counted, then by HSE06's own states, at +1 and 0, (+1/0) lies 0.48 eV inside the conduction band. The energy of so spread an electron depends on the cell. At its one k-point, the perfect crystal's lowest empty level lies 0.71 eV above the conduction-band bottom, and the electron gains up to 0.10 eV by exchange with itself.", "A shallow level's depth isn't the hybrid's own, since the model takes the mass and permittivity that the study in r²SCAN used. HSE06 often makes so wide a gap too narrow, by a few tenths of an eV or, in the widest, by over 2 eV, so levels may lie further from one edge or both than is given, and one just inside the true gap may be missed."], "on DD-RSH-CAM": ["Our DFT code then relaxed the perfect cell and two of the defect's structures in DD-RSH-CAM, on the same lattice. The perfect cell's atoms moved by up to 0.04 Å, which gained 0.55 eV, and the defect's structures were given the same moves beforehand. The valence-band top and the gap of 4.78 eV are DD-RSH-CAM's by our DFT code for the crystal's own cell, whose atoms were relaxed likewise, but on a k-mesh and with its symmetry kept. That widened the gap by 0.08 eV. DD-RSH-CAM's share of exact exchange falls from 100% at short range to 24% at long range, which is the inverse of the crystal's electronic permittivity, and is half way between at 0.3 Å.", "At each structure's end our DFT code searched for a lower electronic state, with the net spin free. The atoms were held in that search, so it can miss a state that is lower only once they have moved. For the states that count it found none more than 0.03 eV lower.", "With r²SCAN, VASP also relaxed the states that are stable or nearly so in a larger supercell, of 280 atoms whose images lie 16.2 Å apart, and corrected them likewise. That changed their energies by −0.02 eV at +1. DD-RSH-CAM wasn't run in that cell, and its energies at those charges are given the same changes. Any other charge takes the change of the nearest one that was repeated.", "As the Fermi level rises through the gap, the defect's charge goes from +1 to 0. (+1/0) is shallow: no deeper state of its electron was found, and a hydrogen-like model with a calculated band mass of 0.25 free-electron masses binds it by roughly 0.028 eV. No negative state was found to be stable in the gap.", "Counting from the valence-band top, the study from r²SCAN's energies, in HSE06's gap of 3.3 eV, has (+1/0) shallow, about 0.028 eV from the conduction-band bottom by a hydrogen-like model.", "At a charge of +1, it has 3 Zn at 2.37 to 2.47 Å and 1 Sn at 2.47 Å, where O had 3 Zn at 1.99 to 2.12 Å and 1 Sn at 2.01 Å, and lies 0.3 Å off the site.", "In DD-RSH-CAM some of the charge is in a band at a charge of 0, so that state is left out.", "The defect's own relaxation in DD-RSH-CAM gained 0.03 eV at +1.", "These further numbers aren't settled. A state at a charge of 0 isn't counted, since some of the charge is in a band. If it is counted, then by DD-RSH-CAM's own states, at +1 and 0, (+1/0) lies 0.20 eV inside the conduction band. The energy of so spread an electron depends on the cell. At its one k-point, the perfect crystal's lowest empty level lies 0.74 eV above the conduction-band bottom, and the electron gains up to 0.40 eV by exchange with itself.", "A shallow level's depth isn't the hybrid's own, since the model takes the mass and permittivity that the study in r²SCAN used. In our tests on oxides of Zn, Cd or main-group metals, DD-RSH-CAM's gap was usually wider than the measured one, in nine of them by 0.7 eV on average. So this gap may be too wide, and levels may lie nearer one edge or both than is given."]}, "run_times": ["HSE06 single point, with a search for lower states, in our DFT code (112 atoms): 18 s on one H100.", "HSE06 relaxation, with a search for lower states, in our DFT code (112 atoms): 21 s on one H200.", "HSE06 band edges of the host in our DFT code (28 atoms): 30 s on 16 vCPUs (AMD EPYC).", "HSE06 relaxation of the host's own cell in our DFT code (28 atoms): 87 s on 8 vCPUs (AMD EPYC).", "HSE06 band edges of the host in our DFT code (28 atoms): 61 s on 8 vCPUs (AMD EPYC).", "HSE06 relaxation, with a search for lower states, in our DFT code, 2 runs (112 atoms): 489 to 695 s each on 16 vCPUs (AMD EPYC).", "DD-RSH-CAM single point, with a search for lower states, in our DFT code (112 atoms): 419 s on 16 vCPUs (AMD EPYC).", "DD-RSH-CAM relaxation, with a search for lower states, in our DFT code, 3 runs (112 atoms): 544 to 1,186 s each on 16 vCPUs (AMD EPYC).", "DD-RSH-CAM band edges of the host in our DFT code (28 atoms): 41 s on 16 vCPUs (AMD EPYC).", "DD-RSH-CAM relaxation of the host's own cell in our DFT code (28 atoms): 169 s on 8 vCPUs (Intel Xeon).", "DD-RSH-CAM band edges of the host in our DFT code (28 atoms): 123 s on 8 vCPUs (AMD EPYC).", "HSE06 single point of a reference in our DFT code, 2 runs (2 atoms): 6 to 10 s each on 8 vCPUs (AMD EPYC).", "r²SCAN single point, with a search for lower states, in our DFT code, 2 runs (112 atoms): 63 to 93 s each on 16 vCPUs (AMD EPYC, Intel Xeon).", "r²SCAN single point of a reference in our DFT code, 2 runs (2 atoms): 4 to 9 s each on 8 vCPUs (AMD EPYC)."]}